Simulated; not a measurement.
{"formula": "BaAl2GeS6", "space_group": "P1", "property": "electronic permittivity and Born charges", "method": {"name": "HSE06 perturbation theory, with the ions held, on the structure from r²SCAN", "program": "dft", "known_error": "In our tests of HSE06 on 19 crystals without moments, the electronic permittivity was typically 2% from the measured one, and at worst 35% too low."}, "notes": ["The indices and the reflectance, at normal incidence, hold well below the gap and above the vibrations, and the polarisability is by Clausius and Mossotti's relation. A single permittivity is a mean over directions, and the single index and the reflectance follow from the mean electronic permittivity. The principal indices are listed lowest first, and the birefringence is their spread.", "Tensors have x along a and y in the plane of a and b, and a Born tensor is that of the atom at its site's listed position, with a row for each direction of the field. An element's sites are numbered in the structure's order.", "The structure's stability wasn't tested in HSE06.", "The remaining notes are on the crystal's structure and ground state.", "The gap in r²SCAN is typically 20 to 30% too narrow, by our tests."], "values": {"electronic_permittivity": 4.74, "refractive_index": 2.18, "principal_refractive_indices": [2.145, 2.173, 2.21], "birefringence": 0.065, "reflectance_below_the_gap": 0.137, "electronic_polarisability_Å3_per_formula_unit": 31.2, "electronic_permittivity_tensor": [[4.79, 0.01, 0.11], [0.01, 4.7, 0.08], [0.11, 0.08, 4.71]], "born_charges_e": [{"site": "Ba", "mean": 3.0, "tensor": [[3.02, 0.07, 0.13], [-0.03, 2.97, 0.1], [0.08, 0.06, 3.01]]}, {"site": "Al1", "mean": 2.52, "tensor": [[2.52, -0.32, -0.48], [0.21, 2.26, -0.21], [0.29, 0.39, 2.79]]}, {"site": "Al2", "mean": 2.49, "tensor": [[2.26, -0.09, 0], [0.33, 2.85, 0.5], [0.06, -0.51, 2.35]]}, {"site": "Ge", "mean": 2.72, "tensor": [[2.99, 0.21, 0.47], [-0.34, 2.63, -0.16], [-0.05, 0.16, 2.54]]}, {"site": "S1", "mean": -1.87, "tensor": [[-1.78, -0.05, 0.23], [-0.14, -1.81, 0.41], [0.24, 0.48, -2.03]]}, {"site": "S2", "mean": -1.69, "tensor": [[-2.18, 0.4, 0.32], [0.24, -1.41, 0], [0.3, -0.1, -1.46]]}, {"site": "S3", "mean": -1.95, "tensor": [[-1.67, -0.14, -0.17], [-0.27, -1.61, -0.22], [-0.35, -0.13, -2.57]]}, {"site": "S4", "mean": -1.71, "tensor": [[-1.57, 0.39, -0.09], [0.4, -2.06, 0.29], [-0.08, 0.37, -1.48]]}, {"site": "S5", "mean": -1.75, "tensor": [[-1.37, -0.08, -0.22], [-0.04, -2.21, -0.54], [-0.14, -0.4, -1.67]]}, {"site": "S6", "mean": -1.76, "tensor": [[-2.21, -0.39, -0.19], [-0.36, -1.61, -0.16], [-0.34, -0.31, -1.48]]}]}, "structure": {"cell": {"a": 6.237, "b": 6.273, "c": 6.379, "alpha": 99.54, "beta": 102.23, "gamma": 99.3}, "sites": [["Ba", "1a", 0, 0, 0], ["Al", "1a", 0.2039, 0.4771, 0.5888], ["Al", "1a", 0.4669, 0.6142, 0.1742], ["Ge", "1a", 0.6193, 0.1909, 0.4481], ["S", "1a", 0.1377, 0.5661, 0.2599], ["S", "1a", 0.2957, 0.1409, 0.5404], ["S", "1a", 0.4289, 0.7396, 0.8628], ["S", "1a", 0.5686, 0.2819, 0.1229], ["S", "1a", 0.7464, 0.8777, 0.4145], ["S", "1a", 0.8879, 0.4154, 0.7156]], "relaxed_in": "r²SCAN", "starting_structure": "a guess, made by putting other elements into another crystal's structure, and relaxing or resizing it with learned potentials"}, "ground_state": {"method": "r²SCAN", "program": "dft", "energy_above_hull_meV_per_atom": 6, "magnetic_order": "none"}, "run_times": {"this_property": ["HSE06 single point (10 atoms, 18 k-points): 13 s on 16 vCPUs (AMD EPYC).", "HSE06 DFPT permittivity and Born charges with their ground state (10 atoms, 18 k-points, further k-points of its own for the field's response): 65 s on 16 vCPUs (AMD EPYC).", "Together these used 21 vCPU-minutes."]}}